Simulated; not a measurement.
{"material": "A free film of polar orthorhombic (Pca2₁) ZrO2 with (001) faces, 6 layers of cations thick, at its crystal's own lattice, bare", "series": ["A free film of a compound in the phase polar orthorhombic (Pca2₁) with (001) faces, 6 layers of cations thick, at its crystal's own lattice, bare. What changes is the compound.", "A free film of ZrO2, about 1.5 nm thick, at its crystal's own lattice, bare. What changes is the phase and its face.", "A free film of ZrO2 with faces that come from the fluorite cube's {100}, 6 layers of cations thick, at its crystal's own lattice, bare. What changes is the phase and its face.", "A free film of polar orthorhombic (Pca2₁) ZrO2 with (001) faces, at its crystal's own lattice, bare. What changes is the thickness.", "A free film of polar orthorhombic (Pca2₁) ZrO2 with (001) faces, 6 layers of cations thick, bare. What changes is the strain.", "A free film of polar orthorhombic (Pca2₁) ZrO2 with (001) faces, 6 layers of cations thick, at its crystal's own lattice. What changes is what cancels the polarisation's bound charge.", "A free film of polar orthorhombic (Pca2₁) ZrO2 with (001) faces, 6 layers of cations thick, at its crystal's own lattice, with both faces ended alike. What changes is the ending."], "method": "Plane-wave PAW DFT in VASP 6.6.1, with static nuclei and a 600 eV cutoff, on a neutral periodic film of Zr12O24 with 14 Å of vacuum and a dipole correction. It was cut from the crystal's r²SCAN+rVV10 structure (indexed on a cell of 5.273, 5.062 and 5.085 Å at 90.0°, 90.0° and 90.0°), with a face of 5.062 × 5.273 Å at 90.0°. Energies are on a 2×2 k-mesh that is shifted off Γ. Levels are on a 2×2 one with Γ, which can miss a band's edge, and so are HSE06's energies, as differences from r²SCAN+rVV10's. One-shot HSE06 is HSE06's energy and levels on r²SCAN+rVV10's orbitals, without self-consistency. There is no vibrational energy, substrate or electrode. The learned potential PET-MAD, with an electrostatic term of ours, relaxed 310 arrangements of a face on 1 cut between the layers of cations, with the inside held, and then 51 whole films. It also relaxed 7 starts made from the forms that like films take at another thickness or strain, in a smaller cell or in a like compound. This film comes from such a start. With steps from PET-MAD, r²SCAN+rVV10 relaxed 7 structures, and this is the lowest. The others ended +0.12, +0.55, +0.55, +0.97, +0.97 and +0.97 eV from it. One that only DFT keeps may have little or no barrier against leaving its phase. No larger cell was searched, and no other phase unless this film or a like one fell into it. Every atom was free, with no symmetry. The other functionals' values are single points on that structure and on its crystal's. By our own marks, a film keeps its phase if at most a twentieth of its middle layers' bonds break, as few are new, and as vectors they lie within 0.35 Å of the crystal's on average. A bond that moves by over 1.2 Å counts as broken.", "known_errors": ["r²SCAN+rVV10's bare surface energies, as means over Wulff shapes, against 17 measured on oxides, nearly all by calorimetry on powders: 28% off on average (our mark is 25%), and 7 are too large in size; the changes between them are 79% off (mark 50%), and 37 of 49 go the right way. This missed our marks. The measurements disagree too: monoclinic ZrO2 has 3.45 J/m² by its heat of solution (Radha et al., 2009), and 1.93 by that of adsorbing water (Drazin and Castro, 2015).", "r²SCAN+rVV10's shifts of the outer atoms, against 18 from diffraction on TiO2, Al2O3, MgO and ZnO: 64% off on average (our mark is 40%), and 12 are too large in size; 16 of 18 have the right sign. This missed our marks.", "The crystals' ionisation energies in HSE06, one-shot or self-consistent, against 9 from photoemission on oxides and GaN: 7% off on average (our mark is 10%), and 3 are too large in size; the changes between them are 71% off (mark 50%), and 24 of 27 go the right way. This missed our marks.", "A search with twice the effort, from another seed, found a lower form, by over 0.02 J/m², in 0 of 40 bare films that keep their phase. The largest gain was 0.00 J/m², or 0% of their mean surface energy.", "The records give the forms so found, but a film with no such start may have missed as much.", "In PBEsol, Quantum ESPRESSO's energies for each area differ from VASP's by 1.1% on average, in 82 of our bare films.", "On average over the 319 of our bare ZrO2 films that had both, one-shot HSE06 differs from self-consistent HSE06 by 0.2% in the energy for each area, +0.05 eV (+0.6%) in the ionisation energy and +0.12 eV (+2.4%) in the gap."], "doubts": ["Some of these results are doubtful; see the notes after them."], "thickness_at_the_crystal's_density_nm": 1.53, "r²SCAN+rVV10_phase": "Of the 42 bonds that its middle has as cut, it has broken 6, and it has made 3 new. As vectors they lie 0.58 Å from the crystal's. The coordination there is 6.5. So it has left its phase, as it was cut. Of the compound's crystals that we calculated, each turned and strained to fit, the nearest to its middle is monoclinic (P2₁/c), with the atoms a root-mean-square 0.10 Å off, and the next is non-polar orthorhombic (Pbcn), at 0.34 Å.", "energies": {"about": "The film's energy over that of its crystal, for the area of its two faces, so it's their mean.", "excess_energy_J_per_m2": {"r²SCAN+rVV10": 1.722, "r²SCAN": 1.426, "PBEsol": 1.373, "LDA": 1.697, "one-shot HSE06": 1.276, "HSE06": 1.276, "spread_as_percent_of_the_main_value": 26}, "the_compound's_usual_phase": "monoclinic (P2₁/c)", "the_film's_energy_over_that_phase's_crystal_meV_per_cation": {"r²SCAN+rVV10": 512.9, "r²SCAN": 446.0, "PBEsol": 433.6, "LDA": 511.4, "one-shot HSE06": 416.8, "HSE06": 416.9}, "its_own_crystal's_part_of_that_meV_per_cation": {"r²SCAN+rVV10": 34.8, "r²SCAN": 50.0, "PBEsol": 52.3, "LDA": 40.1, "one-shot HSE06": 62.4, "HSE06": 62.7}}, "r²SCAN+rVV10_stress": {"about": "The film's stress beyond its crystal's, as the mean of its two faces. It's positive where a face would shrink, and x is along the cell's first axis.", "excess_stress_N_per_m": {"xx": 0.82, "yy": 4.58, "xy": -5.12}}, "r²SCAN+rVV10_polarisation": {"the_crystal's_bound_charge_by_formal_charges": "0.91 e on each face of the cell (55 μC/cm²), positive on the bottom"}, "levels_eV": {"the_top's_vacuum_over_the_bottom's": {"r²SCAN+rVV10": 0.0, "r²SCAN": 0.0, "PBEsol": 0.0, "LDA": 0.0, "HSE06": 0.0}, "about_the_edges": "Against the vacuum beside each face. The film's own edges are its last filled and first empty levels, wherever in the film they lie.", "the_film's_own_edges": {"r²SCAN+rVV10": {"top": {"ionisation_energy": 7.34, "electron_affinity": 3.35}, "bottom": {"ionisation_energy": 7.34, "electron_affinity": 3.35}, "gap": 3.98}, "one-shot HSE06": {"top": {"ionisation_energy": 8.1, "electron_affinity": 2.92}, "bottom": {"ionisation_energy": 8.1, "electron_affinity": 2.92}, "gap": 5.18}, "HSE06": {"top": {"ionisation_energy": 8.04, "electron_affinity": 2.99}, "bottom": {"ionisation_energy": 8.04, "electron_affinity": 2.99}, "gap": 5.06}}}, "r²SCAN+rVV10_structure": {"about": "Coordinations are Hoppe's effective ones, with their weighted bond lengths. An anion's charge is Bader's, with its hydrogens'. A face's anions are those down to 1.2 Å under its outer layer of cations.", "space_group_within_0.05_A": "P-1", "its_cut_leaves_two_like_faces": false, "the_crystal": {"coordination": 6.8, "bond_A": 2.148, "bader_charge_e": 2.68, "anions": ["4 O on 3 cations at 2.12 Å, -1.33 e", "4 O on 4 cations at 2.19 Å, -1.35 e"]}, "layers_of_cations_from_the_top": {"coordination": [4.9, 6.3, 6.5, 6.5, 6.3, 4.9], "bond_A": [2.065, 2.128, 2.136, 2.136, 2.128, 2.066], "bader_charge_e": [2.6, 2.67, 2.67, 2.67, 2.67, 2.6]}, "spacings_between_them_A": [2.662, 2.653, 2.647, 2.653, 2.662], "their_changes_from_the_crystal's_percent": [4.7, 4.3, 4.1, 4.3, 4.7], "each_face's_anions_and_any_foreign_ones_inside": {"top": ["2 O on 2 cations at 2.04 Å, -1.28 e", "1 O on 3 cations at 2.06 Å, -1.29 e", "1 O on 4 cations at 2.25 Å, -1.38 e"], "bottom": ["2 O on 2 cations at 2.04 Å, -1.28 e", "1 O on 3 cations at 2.06 Å, -1.29 e", "1 O on 4 cations at 2.25 Å, -1.38 e"]}, "cell_A": [[5.062, 0.0, 0.0], [0.0, 5.273, 0.0], [0.0, 0.0, 29.3]], "fractional_positions": {"O": "0.2987 0.2910 0.7618; 0.8477 0.8039 0.7500; 0.7809 0.2962 0.7047; 0.3837 0.7473 0.6913; 0.3121 0.2317 0.6734; 0.9273 0.6758 0.6556; 0.8359 0.1789 0.6158; 0.4661 0.7450 0.5969; 0.3759 0.2592 0.5847; 0.0086 0.8242 0.5640; 0.9107 0.3252 0.5264; 0.5459 0.7567 0.5054; 0.4526 0.2427 0.4946; 0.0879 0.6742 0.4736; 0.9900 0.1753 0.4360; 0.6226 0.7402 0.4153; 0.5324 0.2544 0.4031; 0.1625 0.8205 0.3842; 0.0712 0.3237 0.3443; 0.6864 0.7679 0.3266; 0.6148 0.2522 0.3087; 0.2176 0.7034 0.2953; 0.1508 0.1956 0.2500; 0.6998 0.7086 0.2382", "Zr": "0.5376 0.0461 0.7305; 0.0750 0.5334 0.7226; 0.5997 0.4547 0.6417; 0.1579 0.9538 0.6297; 0.6774 0.0444 0.5517; 0.2413 0.5430 0.5386; 0.7573 0.4564 0.4614; 0.3211 0.9550 0.4483; 0.8407 0.0458 0.3703; 0.3988 0.5448 0.3583; 0.9235 0.4662 0.2774; 0.4609 0.9535 0.2695"}}, "notes_on_the_results": {"doubts": ["This film has left the phase that it was cut from, so its values are those of the lowest form that was found, and its energy for each area isn't that phase's surface energy. "]}, "run_times": ["a crystal's r²SCAN+rVV10 relaxation in VASP, with steps from PET-MAD, 10 runs (12 to 24 atoms): 274 to 1,537 s each on 16 vCPUs (AMD EPYC, Intel Xeon).", "a search of the faces with the learned potential PET-MAD, 2 runs (36 atoms): 276 to 636 s each on 16 vCPUs (AMD EPYC, Intel Xeon).", "a film's r²SCAN+rVV10 relaxation in VASP, with steps from PET-MAD, 12 runs (36 atoms): 654 to 2,523 s each on 16 vCPUs (AMD EPYC, Intel Xeon).", "relaxations with the learned potential PET-MAD (36 atoms): 82 s on 8 vCPUs (AMD EPYC).", "a film's single points in VASP, in r²SCAN+rVV10, r²SCAN, PBEsol and the LDA, with Bader's charges by critic2 (36 atoms): 558 s on 16 vCPUs (AMD EPYC).", "a film's one-shot HSE06 single point in VASP, after one in r²SCAN+rVV10 (36 atoms): 393 s on 16 vCPUs (AMD EPYC).", "a film's HSE06 single point in VASP, after one in r²SCAN+rVV10 (36 atoms): 1,813 s on 32 vCPUs (AMD EPYC).", "a crystal's single points in VASP, in r²SCAN+rVV10, r²SCAN, PBEsol and the LDA, with Bader's charges by critic2 (12 atoms): 222 s on 8 vCPUs (AMD EPYC).", "a crystal's one-shot HSE06 single point in VASP, after one in r²SCAN+rVV10, 3 runs (12 atoms): 152 to 197 s each on 8 vCPUs (AMD EPYC).", "a crystal's HSE06 single point in VASP, after one in r²SCAN+rVV10 (12 atoms): 718 s on 16 vCPUs (AMD EPYC).", "a crystal's single points in VASP, in r²SCAN+rVV10, r²SCAN, PBEsol and the LDA, with Bader's charges by critic2, 2 runs (12 atoms): 179 to 240 s each on 16 vCPUs (AMD EPYC).", "a crystal's HSE06 single point in VASP, after one in r²SCAN+rVV10, 2 runs (12 atoms): 1,148 to 1,197 s each on 32 vCPUs (AMD EPYC).", "a crystal's r²SCAN+rVV10 relaxation in VASP, with steps from PET-MAD, 2 runs (12 atoms): 330 to 446 s each on 8 vCPUs (Intel Xeon)."]}